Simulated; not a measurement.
{"formula": "Rb2W2O7", "space_group": "P2_1/c", "property": "electric field gradients and quadrupole couplings", "method": {"name": "r²SCAN", "program": "dft", "known_error": "In our tests on 74 crystals, 83 quadrupole couplings of various elements lay typically 10% from the measured ones, and within 25% four times in five, though small ones can be far off."}, "notes": ["The gradients are for atoms at rest. Vzz is the tensor's principal value of largest size. A coupling is the size of eQVzz/h, for the isotope's tabulated quadrupole moment Q (Stone, IAEA, INDC(NDS)-0833, 2021). A site's number counts its element's sites in the structure's order.", "Spin–orbit coupling is left out, which can move the gradients at and beside W. In our tests it moved some heavy elements' by next to nothing, and Bi's in Bi₂Se₃ by over half.", "We haven't compared a gradient at W with measurement, so the known error doesn't cover it.", "The remaining notes are on the crystal's structure and ground state.", "The gap in r²SCAN is typically 20 to 30% too narrow, by our tests."], "caution": "Some of these results are doubtful; see the notes after them.", "structure": {"cell": {"a": 3.955, "b": 14.24, "c": 6.049, "beta": 90.43}, "sites": [["Rb", "4e", 0.4874, 0.172, 0.1717], ["W", "4e", 0.0575, 0.5622, 0.7837], ["O", "2a", 0, 0, 0], ["O", "4e", 0.006, 0.5779, 0.0871], ["O", "4e", 0.0054, 0.6794, 0.6948], ["O", "4e", 0.491, 0.0532, 0.7236]], "relaxed_in": "r²SCAN", "starting_structure": "a calculated one from the Materials Project"}, "values": {"sites": {"Rb": {"Vzz_1e21_V_per_m2": -3.73, "asymmetry": 0.62, "Vzz_axis": "at 49° to its shortest bond (to O)", "isotope": "87Rb", "quadrupole_coupling_size_MHz": 12.0, "highest_NQR_line_MHz": 6.39}, "W": {"Vzz_1e21_V_per_m2": 19.6, "asymmetry": 0.94}, "O1": {"Vzz_1e21_V_per_m2": 6.46, "asymmetry": 0.2, "isotope": "17O", "quadrupole_coupling_size_MHz": 4.0, "highest_NQR_line_MHz": 1.19}, "O2": {"Vzz_1e21_V_per_m2": 1.86, "asymmetry": 0.66, "isotope": "17O", "quadrupole_coupling_size_MHz": 1.15, "highest_NQR_line_MHz": 0.322}, "O3": {"Vzz_1e21_V_per_m2": -2.06, "asymmetry": 0.67, "isotope": "17O", "quadrupole_coupling_size_MHz": 1.27, "highest_NQR_line_MHz": 0.356}, "O4": {"Vzz_1e21_V_per_m2": 3.37, "asymmetry": 0.28, "isotope": "17O", "quadrupole_coupling_size_MHz": 2.08, "highest_NQR_line_MHz": 0.616}}}, "ground_state": {"method": "r²SCAN", "program": "dft", "energy_above_hull_meV_per_atom": 0, "magnetic_order": "none"}, "notes_on_the_results": {"notes": ["Where the asymmetry is near 1, Vzz's sign and axis say little.", "The remaining notes are on the crystal's structure and ground state.", "Learned potentials relaxed some other structures of this formula and put them higher, and DFT didn't calculate them, so one may still be lower."]}, "run_times": {"this_property": ["r²SCAN single point with electric field gradients (22 atoms, 112 k-points): 10 s on 16 vCPUs (AMD EPYC)."]}}